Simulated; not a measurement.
{"formula": "MoN", "space_group": "P6_3mc", "property": "relaxed structure and ground state", "method": {"name": "r²SCAN+rVV10", "program": "dft", "in_general": "The crystal is relaxed with density functional theory in a plane-wave PAW code, using r²SCAN+rVV10, with spin. That is r²SCAN, a meta-GGA functional, with the nonlocal rVV10 term for dispersion forces. DFT starts from a learned potential's guess (PET-MAD or PET-OMat) where that lies near the starting structure, and from the starting structure too where the guess goes far. A few collinear magnetic orders are tried wherever a moment survives, and the relaxation keeps the starting symmetry unless such an order lowers it. All this is at 0 K, for perfectly ordered crystals, without zero-point energy, spin–orbit coupling or a Hubbard U."}, "structure": {"cell": {"a": 5.722, "c": 5.633}, "sites": [["Mo", "2a", 0, 0, 0], ["Mo", "6c", 0.4862, 0.5138, 0.0061], ["N", "2b", "1/3", "2/3", 0.7308], ["N", "6c", 0.1665, 0.8335, 0.2626]], "relaxed_in": "r²SCAN+rVV10", "starting_structure": "a measured one from the Crystallography Open Database", "before_relaxation": {"space_group": "P6_3mc", "cell": {"a": 5.737, "c": 5.619}, "sites": [["Mo", "2a", 0, 0, 0], ["Mo", "6c", 0.4885, 0.5115, 0], ["N", "2b", "1/3", "2/3", 0.73], ["N", "6c", 0.1676, 0.8324, 0.2575]]}}, "values": {"volume_Å3_per_atom": 9.98, "density_g_per_cm3": 9.15, "formation_energy_eV_per_atom": -0.588, "cohesive_energy_eV_per_atom": 5.99, "band_gap_eV": 0.0, "magnetic_order": "none"}, "measured": ["Measured at an unlisted temperature: a = 5.737 Å and c = 5.619 Å (Bull et al., Journal of Solid State Chemistry 177, 1488, 2004; COD 1532798). The relaxed volume is 0.3% smaller. In the measured cell, the relaxed fractional coordinates put every atom within 0.03 Å of its measured place."], "notes_on_the_results": {"notes": ["Relaxed MoN: space group P6_3mc, 16 atoms in the primitive cell, 9.98 Å³ per atom, 9.15 g/cm³", "Neighbours: Mo1 has 6 N (3 at 2.12 and 3 at 2.22 Å) and 8 Mo (2 at 2.82 and 6 at 2.86 Å) [MoN₆ octahedron, angles 80 to 98°]. Mo2 has 6 N at 2.15 to 2.20 Å and 8 Mo at 2.62 to 3.10 Å [MoN₆ octahedron, angles 81 to 105°]. N1 has 6 Mo (3 at 2.17 and 3 at 2.19 Å). N2 has 6 Mo at 2.12 to 2.22 Å.", "Formation energy: −0.588 eV per atom, from bcc Mo (space group Im-3m) and N₂ molecules.", "Magnetism: no moments. No lower state came from starting with parallel spins.", "Band gap (r²SCAN+rVV10): none, so it is a metal. The density of states at the Fermi level, averaged over about 0.1 eV, is 0.33 per eV per atom."]}, "run_times": {"this_calculation": ["r²SCAN+rVV10 single point, 4 runs (16 atoms): from 7 s (252 k-points, light settings) to 42 s (252 k-points, spin-polarised, light settings) on 4 vCPUs, summing to 72 s.", "r²SCAN+rVV10 relaxation, 2 runs (16 atoms): 13 s (7×7×7 k-mesh, 8 steps) and 30 s (9×9×9 k-mesh, 7 steps) on 16 vCPUs.", "r²SCAN+rVV10 single point with band energies (16 atoms, 7×7×7 k-mesh, bands at 133 k-points): 11 s on 16 vCPUs (AMD EPYC).", "Together these used 19 vCPU-minutes."]}}